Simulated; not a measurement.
{"formula": "CrPS4", "space_group": "C2/m", "property": "phonon spectrum", "method": {"name": "harmonic phonons by finite displacements in r²SCAN+rVV10", "program": "The DFT code for the forces and phonopy 4.13 for the interpolation, with our own scripts for the force constants and sums", "known_error": "In our tests of r²SCAN on magnetic insulators, mostly with a U, the highest optical frequency at Γ, without any longitudinal shift, was typically 1% from the measured one and at worst 35% (17 crystals), and the entropy, which lacks the spins' part, up to 22% too low (4)."}, "notes": ["The force constants are from frozen waves at 6 distinct wavevectors, on a superlattice that is at least 12 Å across.", "The LO–TO splitting is from Born charges and ε∞ found by perturbation theory with PBEsol+U, on the crystal as relaxed in PBEsol+U, with a U of 2.8 eV on Cr, so the longitudinal modes and the highest frequency are less sure than the rest.", "The optical frequencies at Γ are without the shift of the longitudinal modes.", "The sums over the modes are given whether or not the crystal survives to each temperature, and leave out anharmonicity, thermal expansion and the spins' part.", "An instability between the calculated wavevectors could be missed, as could a weak one to a uniform strain.", "The Debye temperature is that of a Debye spectrum with the same mean frequency, and can lie far from the usual one, which rests on the sound waves.", "The dispersion's lines are in the reciprocal axes of the conventional cell, and run from Γ up to the wave that doubles the primitive cell. A point with * is interpolated, which is least sure for the lowest branches, and can make a real mode imaginary. At ζ = 0 the longitudinal modes have their shift for that direction.", "Wavevectors q are in the reciprocal axes of the conventional cell.", "The remaining notes are on the crystal's structure and ground state.", "Without a U, the gap in r²SCAN+rVV10 of a compound with moments on an open d shell can be several times too narrow.", "r²SCAN+rVV10 can choose the wrong magnetic order, or give one to a crystal that really has none."], "caution": "Some of these results are doubtful; see the notes after them.", "values": {"has_imaginary_modes": false, "highest_frequency_cm-1": 620, "optical_frequencies_at_gamma_cm-1": [88, 117, 120, 135, 155, 173, 185, 189, 210, 211, 217, 219, 231, 245, 256, 268, 272, 295, 301, 301, 312, 317, 324, 344, 347, 405, 409, 503, 514, 541, 549, 594, 603], "highest_longitudinal_frequency_at_gamma_cm-1": 620, "frequencies_at_zone_boundary_cm-1": {"q = (0, 0, 1/2)": [29, 39, 58, 97, 112, 114, 125, 149, 170, 186, 188, 212, 213, 217, 219, 232, 247, 257, 262, 270, 294, 301, 304, 310, 317, 325, 343, 352, 404, 409, 503, 514, 541, 555, 600, 602], "q = (1/2, 1/2, 0)": [67, 73, 75, 103, 114, 118, 134, 144, 159, 184, 191, 196, 211, 211, 224, 227, 259, 262, 287, 288, 289, 292, 298, 313, 313, 318, 337, 355, 402, 409, 513, 517, 544, 546, 592, 613], "q = (1/2, 1/2, 1/2)": [68, 75, 79, 104, 115, 116, 136, 138, 164, 182, 193, 201, 207, 208, 225, 227, 259, 260, 286, 287, 292, 292, 300, 312, 313, 316, 338, 353, 401, 409, 511, 516, 544, 549, 600, 601], "q = (1, 0, 0)": [70, 97, 100, 110, 120, 124, 129, 147, 147, 176, 182, 194, 210, 212, 234, 252, 262, 270, 271, 282, 294, 296, 303, 311, 316, 320, 323, 350, 403, 408, 507, 541, 546, 552, 584, 602], "q = (1, 0, 1/2)": [73, 97, 107, 113, 117, 125, 131, 152, 154, 171, 175, 190, 209, 215, 233, 250, 263, 263, 271, 283, 293, 298, 304, 311, 315, 321, 329, 345, 403, 406, 510, 533, 548, 552, 591, 595]}, "dispersion_cm-1": {"(ζ, 0, 0)": {"ζ = 0": [0, 0, 0, 88, 117, 120, 135, 155, 173, 187, 189, 210, 215, 217, 220, 231, 245, 256, 268, 273, 295, 301, 301, 315, 317, 324, 344, 353, 409, 412, 513, 534, 541, 551, 594, 603], "ζ = 1/2*": [41, 60, 94, 95, 120, 130, 135, 141, 155, 172, 193, 195, 214, 220, 223, 240, 256, 256, 272, 288, 297, 299, 300, 306, 312, 324, 337, 353, 404, 412, 510, 537, 544, 552, 588, 604], "ζ = 1": [70, 97, 100, 110, 120, 124, 129, 147, 147, 176, 182, 194, 210, 212, 234, 252, 262, 270, 271, 282, 294, 296, 303, 311, 316, 320, 323, 350, 403, 408, 507, 541, 546, 552, 584, 602]}, "(0, ζ, 0)": {"ζ = 0": [0, 0, 0, 88, 117, 120, 136, 155, 173, 185, 189, 211, 212, 217, 219, 231, 245, 256, 268, 272, 295, 301, 301, 312, 324, 329, 344, 347, 405, 409, 503, 513, 541, 549, 594, 620], "ζ = 1/2*": [53, 84, 94, 95, 116, 118, 136, 142, 162, 163, 179, 201, 207, 226, 232, 240, 246, 267, 273, 285, 289, 294, 300, 306, 325, 329, 331, 350, 402, 407, 503, 524, 544, 546, 592, 613], "ζ = 1": [70, 97, 100, 110, 120, 124, 129, 147, 147, 176, 182, 194, 210, 212, 234, 252, 262, 270, 271, 282, 294, 296, 303, 311, 316, 320, 323, 350, 403, 408, 507, 541, 546, 552, 584, 602]}, "(0, 0, ζ)": {"ζ = 0": [0, 0, 0, 88, 117, 120, 135, 155, 173, 185, 189, 210, 211, 217, 219, 231, 245, 256, 268, 272, 295, 301, 301, 312, 317, 324, 344, 349, 405, 409, 503, 513, 541, 551, 594, 603], "ζ = 1/4*": [20, 26, 40, 92, 115, 117, 130, 152, 171, 186, 187, 211, 212, 218, 219, 232, 246, 256, 265, 271, 294, 301, 303, 311, 317, 324, 343, 351, 404, 409, 503, 514, 541, 553, 596, 603], "ζ = 1/2": [29, 39, 58, 97, 112, 114, 125, 149, 170, 186, 188, 212, 213, 217, 219, 232, 247, 257, 262, 270, 294, 301, 304, 310, 317, 325, 343, 352, 404, 409, 503, 514, 541, 555, 600, 602]}}, "density_of_states": {"bin_width_cm-1": 40, "percent_of_modes": [1, 5, 9, 10, 8, 11, 9, 17, 9, 0, 6, 0, 4, 7, 3, 3]}, "mean_frequency_cm-1": 283, "mean_frequency_by_element_cm-1": {"Cr": 234, "P": 399, "S": 265}, "debye_temperature_of_the_mean_frequency_K": 542, "widest_gap_cm-1": 90, "branch_groups": [{"branches": 28, "range_cm-1": [0, 356], "kinetic_energy_percent": {"S": 70, "Cr": 21}}, {"branches": 2, "range_cm-1": [401, 413], "kinetic_energy_percent": {"S": 93}}, {"branches": 4, "range_cm-1": [503, 555], "kinetic_energy_percent": {"P": 56, "S": 43}}, {"branches": 2, "range_cm-1": [584, 620], "kinetic_energy_percent": {"P": 60, "S": 39}}], "zero_point_energy_meV_per_atom": 52.5, "vibrational_free_energy_meV_per_atom": {"50 K": 52, "100 K": 50, "200 K": 39, "298 K": 19, "600 K": -82, "1000 K": -273}, "vibrational_entropy_J_per_K_mol_atoms": {"50 K": 1.7, "100 K": 6.2, "200 K": 15.8, "298 K": 23.5, "600 K": 39.3, "1000 K": 51.7}, "isochoric_heat_capacity_J_per_K_mol_atoms": {"50 K": 3.6, "100 K": 9.9, "200 K": 17.6, "298 K": 20.9, "600 K": 23.8, "1000 K": 24.5}, "isochoric_specific_heat_at_298_K_J_per_g_K": 0.594, "mean_on_site_force_constant_N_per_m": {"Cr": 198, "P": 357, "S": 167}, "rms_displacement_along_one_axis_at_298_K_Å": {"Cr": 0.091, "P": 0.092, "S": 0.104}, "rms_displacement_along_one_axis_at_0_K_Å": {"Cr": 0.044, "P": 0.047, "S": 0.053}, "rms_displacement_by_axis_at_298_K_Å": {"Cr": {"a": 0.078, "b": 0.085, "c": 0.108}, "P": {"a": 0.077, "b": 0.092, "c": 0.105}, "S": {"a": 0.094, "b": 0.102, "c": 0.113}}}, "structure": {"cell": {"a": 10.879, "b": 7.267, "c": 6.15, "beta": 92.06}, "sites": [["Cr", "4g", 0, 0.2453, 0], ["P", "4i", 0.2024, 0, 0.8359], ["S", "4i", 0.1294, 0, 0.1457], ["S", "4i", 0.3935, 0, 0.8097], ["S", "8j", 0.1343, 0.2335, 0.7013]], "relaxed_in": "r²SCAN+rVV10", "starting_structure": "a measured one from the Crystallography Open Database"}, "measured": ["The measured highest Raman-active phonon that isn't an LO mode is about 610 cm⁻¹, at room temperature, by Raman scattering, on a single crystal (Neal et al., 2021).", "A measured frequency includes anharmonicity, which a harmonic one leaves out, and a mode that the measurement doesn't see can lie higher."], "ground_state": {"method": "r²SCAN+rVV10", "program": "dft", "energy_above_hull_meV_per_atom": 0, "magnetic_order": "antiferromagnetic"}, "notes_on_the_results": {"notes": ["The zone's boundary is listed only where a wave doubles the cell. The softest mode there has 61% of its kinetic energy on S, 25% on Cr and 14% on P, and moves the atoms mostly along b.", "The displacements are rough, since they rest on long waves that slide layers, chains or molecules past one another.", "The forces are those of its calculated antiferromagnetic order at 0 K.", "The remaining notes are on the crystal's structure and ground state.", "The crystal's relaxation began in space group C2 with 12 atoms in the primitive cell, and ended within 0.03 Å of the higher symmetry of space group C2/m."]}, "run_times": {"this_property": ["r²SCAN+rVV10 single point, 93 runs (spin-polarised): from 17 s (24 atoms, 64 k-points) to 2.4 min (48 atoms, 32 k-points) on 16 vCPUs, summing to 84 min.", "PBEsol+U single point (24 atoms, 24 k-points, spin-polarised): 20 s on 4 vCPUs (AMD EPYC).", "PBEsol+U relaxation, 2 runs (24 atoms, spin-polarised): 22 s (24 k-points, 9 steps) and 22 s (96 k-points, 2 steps) on 16 vCPUs (AMD EPYC).", "PBEsol+U single point with band energies, 2 runs (24 atoms, 96 k-points, spin-polarised): 33 s (bands at 27 k-points) and 53 s (bands at 51 k-points) on 16 vCPUs (AMD EPYC).", "PBEsol+U DFPT permittivity and Born charges with their ground state (24 atoms, 50 k-points, 256-point k-mesh for the field's response in a reduced basis, spin-polarised): 10 min on 16 vCPUs (AMD EPYC).", "phonopy, phonon spectrum and thermal properties from given force constants (12 atoms): 7 s on 4 vCPUs (Intel Xeon).", "phonopy, phonon density of states from given force constants (12 atoms): 3 s on 4 vCPUs (Intel Xeon).", "phonopy, phonon dispersion from given force constants (12 atoms): 2 s on 4 vCPUs (Intel Xeon).", "Together these used 26 vCPU-hours."]}}